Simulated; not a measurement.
{"material": "ZrO2 with Sc on 6.25% of the cation sites and compensating vacancies on 1.56% of the O sites, as a (111) film at +3% biaxial strain", "wanted": "its permittivity, stiffness and piezoelectric constants", "series": ["Fluorite oxides with 2 Sc on cation sites and 1 anion vacancy, in a cell of 32 formula units, as a (111) film at +3% strain: the host changes", "ZrO2 with 2 X on cation sites and 1 anion vacancy, in a cell of 32 formula units, as a (111) film at +3% strain: the element X changes", "ZrO2 with 2 Sc on cation sites and 1 anion vacancy, in a cell of 32 formula units, as a (111) film: the strain changes"], "method": "Plane-wave PAW DFT in our DFT code, at 0 K, in a neutral periodic cell of 32 formula units, Zr30Sc2O63, with a smooth cutoff centred at 570 eV (510 in HSE06). Structures were searched with the learned potential PET-MAD, and relaxed on the forces of r²SCAN+rVV10. The cations are in one fixed quasi-random arrangement. Vacancies and guest anions are on the lowest sites that a search of each stress-free phase found. The search for the tetragonal phase leans against forms in which Hf and Zr lose their eighth bond, so such a form can lie lower. The film is a bulk cell with no surfaces, whose plane is held at this strain from the same composition's stress-free polar phase (positive is tensile). It can stretch and shear out of that plane. The other phases are clamped to that plane, each in the lowest of the orientations that fit it best. One that wasn't found may last in an orientation that fits less well. Values in r²SCAN, PBEsol and LDA are each relaxed again in that functional, on its own lattice. Gaps are between the last filled and the first empty level on four k-points that include Γ, after a search for lower electronic states, and HSE06's are on the r²SCAN+rVV10 structures. Optical permittivities and Born charges are by perturbation theory, on k-points that our DFT code refines. The ions' harmonic response, the stiffness and the Berry phases are by finite differences on the k-point (¼, ¼, ¼).", "definitions": "Permittivities are relative and at fixed strain, stiffnesses are at fixed field, and piezoelectric constants are the proper ones. All are those of one domain, with no part from moving walls, hopping defects or a change of phase. Axes 1, 2 and 3 are x, y and z, which lie along or near each cell's a, b and c. In the polar phase a is the long axis, and c points along the polarisation as counted from the fluorite structure. The tetragonal phase has a cell like the fluorite's, and its fourfold axis is that of its largest shift, which is usually a. d33f is along the normal of the film, with the plane across it clamped. A mean is a third of the trace. Stiffnesses are the slopes of the stress in the strained state, and C13 is that of σ3. The effective polar frequency is that at which one vibration with all the Born charges' strength would give the ions' part of the permittivity. The shifts are means along axis 3, for a field or a strain along it, and linearity is tested only there. Coordinations are Hoppe's effective ones.", "known_errors": ["Mean errors of r²SCAN+rVV10 against measurements at room temperature, with marks that were set beforehand: monoclinic and polar fluorites' static permittivity, 17% on 4 values (mark 25%); bulk yttria-stabilised zirconia's static permittivity, 21% on 4 values (mark 20%) and 44% on 1 change with doping, which misses; doped tetragonal and cubic films' static permittivity, 41% on 6 values (mark 25%), which misses; yttria-stabilised zirconia's optical permittivity, 9% on 1 value (mark 10%).", "For HfO2 and its alloys alone, the sizes were off by these amounts: static permittivity −31 to +145% (8 values).", "For ZrO2 and its alloys alone, the sizes were off by these amounts: static permittivity −11 to +27% (6 values); optical permittivity +9% (1 value).", "Laboratories differ by up to about half on these permittivities. Stiffnesses, piezoelectric constants, strained films and uncompensated vacancies weren't checked against measurements.", "Against denser k-meshes, in one or two doped cells, the semilocal permittivities, stiffnesses and e33 moved by 0.2% at most, and the shears' e by under 2%, but the one k-point splits tetragonal HfO2's two equal principal values by up to 6%.", "In 16 polar cells VASP, along our DFT code's patterns of shifts, differed on average by 2.9% in the ions' part of ε33, 3.7% in e33 and 0.6% in C33.", "In 3 doped hafnias, the standard deviation between two or three quasi-random arrangements was 0 to 2% in the monoclinic phase's mean static permittivity, 1 to 5% in the polar one's, 18 to 39% in the tetragonal one's and 7 to 43% in e33.", "In 5 doped zirconias, the standard deviation between two or three quasi-random arrangements was 0 to 1% in the monoclinic phase's mean static permittivity, 1 to 10% in the polar one's, 2 to 7% in the tetragonal one's and 3 to 32% in e33."], "doubts": ["Some of these results are doubtful; see the notes after them."], "phases": {"polar orthorhombic (Pca2₁)": {"mean_static_permittivity": {"r²SCAN+rVV10": 34.4, "r²SCAN": 38.5, "PBEsol": 37.2, "LDA": 35.9}, "static_permittivity_normal_to_the_film": {"r²SCAN+rVV10": 35.7, "r²SCAN": 41.0, "PBEsol": 39.2, "LDA": 40.4}, "static_permittivity_11_22_33": {"r²SCAN+rVV10": [22.0, 34.5, 46.8], "r²SCAN": [21.7, 37.8, 56.0], "PBEsol": [23.5, 37.6, 50.5], "LDA": [22.7, 35.2, 49.8]}, "mean_optical_permittivity": {"r²SCAN+rVV10": 4.97, "r²SCAN": 4.94, "PBEsol": 5.42, "LDA": 5.42}, "e33_C_per_m2": {"r²SCAN+rVV10": -2.03, "r²SCAN": -2.83, "PBEsol": -2.23, "LDA": -1.98}, "e31_C_per_m2": {"r²SCAN+rVV10": -3.43, "r²SCAN": -5.09, "PBEsol": -3.47, "LDA": -1.53}, "e32_C_per_m2": {"r²SCAN+rVV10": -3.1, "r²SCAN": -4.24, "PBEsol": -3.26, "LDA": -2.81}, "e15_C_per_m2": {"r²SCAN+rVV10": -0.34, "r²SCAN": -0.38, "PBEsol": -0.34, "LDA": -0.1}, "e24_C_per_m2": {"r²SCAN+rVV10": 1.08, "r²SCAN": 1.1, "PBEsol": 1.15, "LDA": 1.46}, "d33f_pm_per_V": {"r²SCAN+rVV10": 7.48, "r²SCAN": 11.37, "PBEsol": 9.43, "LDA": 14.02}, "C11_C22_C33_GPa": {"r²SCAN+rVV10": [228, 348, 363], "r²SCAN": [160, 323, 346], "PBEsol": [220, 332, 347], "LDA": [287, 365, 375]}, "C23_C13_C12_GPa": {"r²SCAN+rVV10": [100, 53, 70], "r²SCAN": [83, 20, 31], "PBEsol": [96, 53, 68], "LDA": [112, 86, 108]}, "C44_C55_C66_GPa": {"r²SCAN+rVV10": [62, 19, 61], "r²SCAN": [58, -22, 46], "PBEsol": [58, 10, 54], "LDA": [58, 26, 60]}, "gap_eV": {"r²SCAN+rVV10": 3.93, "r²SCAN": 4.03, "PBEsol": 3.56, "LDA": 3.52, "HSE06": 5.07}, "lattice_constants_A": {"r²SCAN+rVV10": [5.322, 5.12, 5.141], "r²SCAN": [5.34, 5.134, 5.15], "PBEsol": [5.305, 5.109, 5.127], "LDA": [5.253, 5.073, 5.09]}, "what_explains_them_in_r²SCAN+rVV10": {"angles_deg": [92.2, 92.2, 92.1], "volume_per_cation_site_A3": 34.94, "density_g_per_cm3": 5.694, "by_element": {"Sc": {"coordination": 5.8, "bond_A": 2.134, "bader_charge_e": 2.12, "mean_born_charge_e": 3.95, "shift_against_O_pm_per_MV_per_cm": 2.21, "shift_against_O_pm_per_percent_of_strain": -1.96}, "Zr": {"coordination": 6.4, "bond_A": 2.147, "bader_charge_e": 2.69, "mean_born_charge_e": 5.34, "shift_against_O_pm_per_MV_per_cm": 1.95, "shift_against_O_pm_per_percent_of_strain": -1.32}, "O": {"coordination": 3.3, "bond_A": 2.149, "bader_charge_e": -1.35, "mean_born_charge_e": -2.67}}, "mean_stress_in_the_plane_GPa": 7.2, "anions'_mean_polar_shift_A": 0.208, "vacancies'_and_guest_anions'_sites": [{"what": "anion vacancy", "bonded_sites": ["Sc", "Zr", "Zr"], "nearest_dopant_A": 2.1}], "effective_polar_frequency_per_cm": 246, "ions'_part_of_the_permittivity_33": {"linear": 41.8, "between fields of ±1 MV/cm": 43.6}, "with_the_ions_clamped": {"e33_C_per_m2": 0.54, "C33_GPa": 411}, "ions'_part_of_e33_C_per_m2": {"linear": -2.57, "between strains of ±0.5%": -2.58}}}, "tetragonal (P4₂/nmc)": {"orientation": "It has its fourfold axis at about 55° to the film's normal.", "mean_static_permittivity": {"r²SCAN+rVV10": 32.6, "r²SCAN": 31.5, "PBEsol": 32.9, "LDA": 31.2}, "static_permittivity_normal_to_the_film": {"r²SCAN+rVV10": 23.9, "r²SCAN": 24.4, "PBEsol": 25.1, "LDA": 23.8}, "static_permittivity's_principal_values": {"r²SCAN+rVV10": [19.8, 27.6, 50.4], "r²SCAN": [19.4, 27.6, 47.3], "PBEsol": [20.8, 28.3, 49.5], "LDA": [21.0, 28.1, 44.7]}, "mean_optical_permittivity": {"r²SCAN+rVV10": 4.96, "r²SCAN": 4.92, "PBEsol": 5.39, "LDA": 5.4}, "gap_eV": {"r²SCAN+rVV10": 4.19, "r²SCAN": 4.22, "PBEsol": 3.77, "LDA": 3.77, "HSE06": 5.34}, "lattice_constants_A": {"r²SCAN+rVV10": [5.251, 5.127, 5.144], "r²SCAN": [5.272, 5.142, 5.153], "PBEsol": [5.232, 5.119, 5.131], "LDA": [5.18, 5.079, 5.096]}, "share_of_Hf_and_Zr_with_eight_bonds_of_those_that_vacancies_allow": {"r²SCAN+rVV10": 0.3, "r²SCAN": 0.23, "PBEsol": 0.3, "LDA": 0.34}, "what_explains_them_in_r²SCAN+rVV10": {"angles_deg": [92.1, 93.0, 92.8], "volume_per_cation_site_A3": 34.51, "density_g_per_cm3": 5.766, "by_element": {"Sc": {"coordination": 5.7, "bond_A": 2.111, "bader_charge_e": 2.11, "mean_born_charge_e": 3.89, "shift_against_O_pm_per_MV_per_cm": 1.97}, "Zr": {"coordination": 6.5, "bond_A": 2.148, "bader_charge_e": 2.69, "mean_born_charge_e": 5.32, "shift_against_O_pm_per_MV_per_cm": 1.35}, "O": {"coordination": 3.3, "bond_A": 2.147, "bader_charge_e": -1.35, "mean_born_charge_e": -2.66}}, "mean_stress_in_the_plane_GPa": 4.3, "anions'_mean_tetragonal_shift_along_a_b_c_A": [0.3, 0.01, 0.0], "vacancies'_and_guest_anions'_sites": [{"what": "anion vacancy", "bonded_sites": ["Sc", "Zr", "Zr", "Zr"], "nearest_dopant_A": 2.1}], "effective_polar_frequency_per_cm": 253, "ions'_part_of_the_permittivity_33": {"linear": 33.0, "between fields of ±1 MV/cm": 32.7}}}, "monoclinic (P2₁/c)": {"orientation": "It has its long axis (when stress-free) at about 55° to the film's normal, its twofold axis at about 55° to the film's normal and the normal within its obtuse angle.", "mean_static_permittivity": {"r²SCAN+rVV10": 21.0, "r²SCAN": 21.5, "PBEsol": 22.0, "LDA": 20.7}, "static_permittivity_normal_to_the_film": {"r²SCAN+rVV10": 21.3, "r²SCAN": 21.7, "PBEsol": 22.1, "LDA": 20.8}, "static_permittivity's_principal_values": {"r²SCAN+rVV10": [17.7, 21.9, 23.5], "r²SCAN": [17.7, 22.4, 24.3], "PBEsol": [18.1, 23.0, 24.8], "LDA": [17.4, 21.6, 23.0]}, "mean_optical_permittivity": {"r²SCAN+rVV10": 4.95, "r²SCAN": 4.92, "PBEsol": 5.39, "LDA": 5.38}, "gap_eV": {"r²SCAN+rVV10": 3.85, "r²SCAN": 3.95, "PBEsol": 3.47, "LDA": 3.39, "HSE06": 4.99}, "lattice_constants_A": {"r²SCAN+rVV10": [5.16, 5.359, 5.005], "r²SCAN": [5.182, 5.367, 5.018], "PBEsol": [5.148, 5.35, 4.989], "LDA": [5.099, 5.316, 4.951]}, "what_explains_them_in_r²SCAN+rVV10": {"angles_deg": [91.0, 95.8, 91.2], "volume_per_cation_site_A3": 34.41, "density_g_per_cm3": 5.783, "by_element": {"Sc": {"coordination": 6.2, "bond_A": 2.135, "bader_charge_e": 2.11, "mean_born_charge_e": 3.92, "shift_against_O_pm_per_MV_per_cm": 0.61}, "Zr": {"coordination": 6.6, "bond_A": 2.142, "bader_charge_e": 2.68, "mean_born_charge_e": 5.28, "shift_against_O_pm_per_MV_per_cm": 0.64}, "O": {"coordination": 3.4, "bond_A": 2.14, "bader_charge_e": -1.34, "mean_born_charge_e": -2.64}}, "mean_stress_in_the_plane_GPa": 1.1, "vacancies'_and_guest_anions'_sites": [{"what": "anion vacancy", "bonded_sites": ["Sc", "Zr", "Zr"], "nearest_dopant_A": 2.0}], "effective_polar_frequency_per_cm": 335, "ions'_part_of_the_permittivity_33": {"linear": 17.4, "between fields of ±1 MV/cm": 17.4}}}}, "changes": {"from": "ZrO2 with Sc on 6.25% of the cation sites and compensating vacancies on 1.56% of the O sites, as a (111) film at 0% biaxial strain", "the polar phase's static permittivity normal to the film": {"r²SCAN+rVV10": 11.2, "r²SCAN": 15.8, "PBEsol": 13.4, "LDA": 16.1, "methods_agree_on_the_sign": "yes"}, "the polar phase's e33, in C/m²": {"r²SCAN+rVV10": -0.68, "r²SCAN": -1.65, "PBEsol": -0.95, "LDA": -0.49, "methods_agree_on_the_sign": "yes"}, "the polar phase's d33 with its plane clamped, in pm/V": {"r²SCAN+rVV10": 8.98, "r²SCAN": 12.94, "PBEsol": 10.78, "LDA": 15.1, "methods_agree_on_the_sign": "yes"}, "the tetragonal phase's static permittivity normal to the film, with its fourfold axis at about 55° to the film's normal": {"r²SCAN+rVV10": -19.7, "r²SCAN": -25.0, "PBEsol": -20.9, "LDA": -13.3, "methods_agree_on_the_sign": "yes"}}, "r²SCAN+rVV10_structure_of_the_polar_phase": {"cell_A": [[10.641, -0.187, -0.215], [-0.195, 10.236, -0.215], [-0.195, -0.187, 10.278]], "fractional_positions": {"Sc": "0.9840 0.9927 0.9961; 0.7816 0.4764 0.7361", "Zr": "0.9843 0.9893 0.5046; 0.0106 0.7545 0.7517; 0.0133 0.7565 0.2454; 0.9832 0.4915 0.9984; 0.9874 0.4911 0.4977; 0.0139 0.2545 0.7518; 0.0112 0.2512 0.2405; 0.7657 0.9945 0.7492; 0.7691 0.9996 0.2560; 0.7436 0.7691 0.0168; 0.7362 0.7556 0.5049; 0.7661 0.4981 0.2535; 0.7392 0.2581 0.0032; 0.7364 0.2562 0.5000; 0.4881 0.9875 0.9952; 0.4849 0.9934 0.4968; 0.4885 0.7570 0.7332; 0.5089 0.7535 0.2461; 0.4890 0.4889 0.0044; 0.4906 0.4881 0.5047; 0.5153 0.2581 0.7484; 0.5132 0.2542 0.2443; 0.2609 0.0014 0.7512; 0.2652 0.9988 0.2485; 0.2355 0.7597 0.0036; 0.2315 0.7617 0.5017; 0.2678 0.4958 0.7559; 0.2656 0.4968 0.2542; 0.2359 0.2585 0.0058; 0.2340 0.2593 0.5015", "O": "0.8497 0.8598 0.8765; 0.8859 0.8597 0.6290; 0.8551 0.8630 0.3791; 0.8880 0.8663 0.1304; 0.9129 0.6042 0.8377; 0.8272 0.5969 0.5762; 0.9326 0.5997 0.3316; 0.8239 0.6041 0.0852; 0.8648 0.3524 0.8730; 0.8926 0.3593 0.6232; 0.8539 0.3639 0.3745; 0.8899 0.3691 0.1255; 0.9314 0.0943 0.8266; 0.8189 0.0947 0.5797; 0.9321 0.1007 0.3387; 0.8273 0.1093 0.0925; 0.6038 0.8548 0.8765; 0.6304 0.8906 0.6245; 0.6049 0.8883 0.3746; 0.6408 0.8987 0.1249; 0.5863 0.6457 0.6025; 0.6775 0.6541 0.3322; 0.5807 0.6554 0.0796; 0.6132 0.3944 0.8757; 0.6405 0.3859 0.6230; 0.6065 0.3898 0.3753; 0.6396 0.3913 0.1253; 0.6775 0.1470 0.8336; 0.5725 0.1549 0.5802; 0.6771 0.1545 0.3282; 0.5733 0.1552 0.0762; 0.3513 0.8640 0.8703; 0.3805 0.8720 0.6201; 0.3538 0.8639 0.3709; 0.3930 0.8646 0.1213; 0.4399 0.6005 0.8402; 0.3341 0.6166 0.5996; 0.4320 0.6031 0.3439; 0.3294 0.6050 0.0914; 0.3605 0.3627 0.8784; 0.3913 0.3676 0.6295; 0.3556 0.3671 0.3803; 0.3890 0.3642 0.1297; 0.4334 0.0957 0.8291; 0.3205 0.1042 0.5815; 0.4311 0.1014 0.3328; 0.3265 0.0994 0.0799; 0.1060 0.8882 0.8768; 0.1337 0.8945 0.6254; 0.1060 0.8898 0.3776; 0.1420 0.8872 0.1281; 0.1761 0.6513 0.8320; 0.0757 0.6558 0.5820; 0.1785 0.6530 0.3325; 0.0751 0.6541 0.0794; 0.1114 0.3944 0.8759; 0.1424 0.3968 0.6238; 0.1055 0.3879 0.3730; 0.1397 0.3937 0.1246; 0.1805 0.1598 0.8285; 0.0719 0.1571 0.5798; 0.1798 0.1559 0.3260; 0.0768 0.1552 0.0771"}}, "notes_on_the_results": {"doubts": ["In r²SCAN+rVV10, r²SCAN and PBEsol the polar cell lies 26 to 31% of the way from the pure phase to the tetragonal phase, so its piezoelectric constants can be far from an undistorted one's.", "In every method the tetragonal cell has distorted with the cell's own period, and only 23 to 34% of the Hf and Zr that could have eight bonds keep them. That can halve its permittivity."]}, "run_times": ["one phase's search with PET-MAD, and its r²SCAN+rVV10 relaxations in our DFT code, 6 runs (95 atoms): 505 to 1,779 s each on 4 vCPUs (AMD EPYC).", "one phase's r²SCAN+rVV10 relaxations in our DFT code as a clamped film, with starts and steps from PET-MAD, 3 runs (95 atoms): 137 to 1,607 s each on 8 vCPUs (Intel Xeon).", "r²SCAN+rVV10 relaxations and responses to fields and strains, for 3 phases, in our DFT code (95 atoms): 3,818 s on 16 vCPUs (Intel Xeon).", "the phases relaxed again in r²SCAN, in our DFT code, with steps from PET-MAD (95 atoms): 650 s on 8 vCPUs (Intel Xeon).", "r²SCAN relaxations and responses to fields and strains, for 3 phases, in our DFT code (95 atoms): 1,859 s on 16 vCPUs (Intel Xeon).", "the phases relaxed again in PBEsol, in our DFT code, with steps from PET-MAD (95 atoms): 236 s on 8 vCPUs (Intel Xeon).", "PBEsol relaxations and responses to fields and strains, for 3 phases, in our DFT code (95 atoms): 1,593 s on 16 vCPUs (Intel Xeon).", "the phases relaxed again in LDA, in our DFT code, with steps from PET-MAD (95 atoms): 253 s on 8 vCPUs (Intel Xeon).", "LDA relaxations and responses to fields and strains, for 3 phases, in our DFT code (95 atoms): 712 s on 16 vCPUs (AMD EPYC).", "HSE06 single points in our DFT code, with a search for lower electronic states (95 atoms): 1,989 s on 16 vCPUs (Intel Xeon)."]}